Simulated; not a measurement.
{"formula": "Y6Ni2Rh", "space_group": "Immm", "property": "orbital make-up of the electronic states", "method": {"name": "r²SCAN, with Löwdin's projections of the states", "program": "our DFT code", "known_error": "In our tests on 61 crystals, our DFT code and VASP agreed within 0.05 eV on a centre and 1 point on a share nine times in ten, but another choice of orbitals often changes a share by 10 to 60% of itself, and typically moves a centre by 0.1 eV, or by 0.3 for an early metal's d and 0.7 for a metal's p."}, "notes": ["Our DFT code projects the states on free atoms' orbitals, made orthogonal by Löwdin's method, and our own script averages over energy, so counts and shares are approximate.", "A shell's centre is the mean energy of the middle 80% of its filled states, over all its element's atoms, and its marks are the means around their 10% and 90% points. Its count includes its share of the bonds, so a formally empty shell has one too.", "Energies are from the Fermi level, and states are counted down to −12 eV, or −17 for Y 4d. A shell may have gaps between its marks, so its centre is a mean and needn't be a level. Weight in a distant band can pull a mark far out, and the centre too.", "Densities of states are of both spins, and are converged to about 5%, except beside narrow peaks and in dips. Those at the Fermi level are averaged over about 0.1 eV, so beside a steep edge they take in its tail.", "The rest of the states lies in shells that aren't named, such as most elements' outer s, or in no orbital, as between the atoms. Most metals' empty p shells aren't projected on, so their neighbours' counts and shares take in part of that weight.", "The d shell of Y is wide enough to take in part of the neighbours' states, so its weight in the filled states and at the Fermi level can be too high."], "structure": {"cell": {"a": 9.505, "b": 9.539, "c": 9.461}, "sites": [["Y", "8l", 0, 0.3167, 0.26], ["Y", "8m", 0.1878, 0, 0.171], ["Y", "8n", 0.2606, 0.3264, 0], ["Ni", "4g", 0, 0.1648, 0], ["Ni", "4i", 0, 0, 0.383], ["Rh", "2b", 0, 0.5, 0.5], ["Rh", "2d", 0.5, 0, 0.5]], "relaxed_in": "r²SCAN", "starting_structure": "a calculated one from the Alexandria database"}, "values": {"filled_shells": {"Y 4d": {"electrons_per_atom": 2.1, "centre_eV": -1.56, "lower_mark_eV": -3.1, "upper_mark_eV": -0.2}, "Ni 3d": {"electrons_per_atom": 8.9, "centre_eV": -1.99, "lower_mark_eV": -2.8, "upper_mark_eV": -1.2}, "Rh 4d": {"electrons_per_atom": 8.4, "centre_eV": -2.33, "lower_mark_eV": -2.9, "upper_mark_eV": -1.5}}, "states_at_the_fermi_level_per_eV_per_atom": 0.79, "mean_states_per_eV_per_atom_in_ranges_from_the_fermi_level": {"−1.5 to 0 eV": 0.83, "−0.3 to 0 eV": 1.01, "0 to 0.3 eV": 0.75, "0 to 1.5 eV": 1.01}, "shares_at_the_fermi_level_percent": {"Y 4d": 70, "Ni 3d": 11, "Rh 4d": 3, "the rest": 16}, "states_at_the_fermi_level_per_eV_per_atom_of_its_element": {"Y 4d": 0.83, "Ni 3d": 0.38, "Rh 4d": 0.22}}, "ground_state": {"method": "r²SCAN", "program": "our DFT code", "energy_above_hull_meV_per_atom": 38, "magnetic_order": "none"}, "notes_on_the_results": {"notes": ["Within 1.5 eV of the Fermi level the density of states, per eV and atom and averaged over about 0.1 eV, is highest (1.94) at +1.30 eV. Within 1.5 eV of the Fermi level it is lowest (0.59) at −0.95 eV."]}, "run_times": {"this_property": ["Our DFT code, r²SCAN single point with density of states (18 atoms, 6×6×6 k-mesh, 10×10×10 k-mesh for the density of states): 67 s on 16 vCPUs (AMD EPYC)."]}}